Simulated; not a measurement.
{"formula": "Cu2AuZnAl", "space_group": "P2_1/m", "property": "relaxed structure and formation energy", "method": {"name": "r²SCAN", "program": "our DFT code", "known_error": "On alloys and other crystals with few anions or none in our tests, it missed measured formation enthalpies by 0.05 eV per atom and volumes by 1.5% on average. Its competing phases and elements may have used any of our builds. Put on one zero, their energies agreed within 0.13 meV per atom in nine of ten, but about one magnetic run in fifty ended in another state."}, "notes": ["The values with spin–orbit coupling rest on a further run, with no atom moved. All the others leave it out. In our tests on six compounds, our DFT code and VASP differed by 0.01 eV per atom on average in the coupling's effect on the formation energy.", "The hull is built from a list of measured and predicted phases of these elements, in the same method. Most of those were relaxed by a learned potential and then loosely by DFT, which in a few left the potential's cell as it was.", "In our tests the cohesive energies of 22 transition metals missed by 0.4 eV per atom on average, and a compound carries its elements' errors in proportion.", "The states at the Fermi level are averaged over about 0.1 eV.", "A label such as Cu1 counts that element's sites, in the structure's order.", "The formation energy is relative to fcc Cu, fcc Au, hcp Zn and fcc Al.", "Our list of phases has no other structure of this formula, so none was compared."], "structure": {"cell": {"a": 6.36, "b": 3.761, "c": 6.485, "beta": 104.57}, "sites": [["Cu", "2e", 0.0069, 0.25, 0.1461], ["Cu", "2e", 0.9669, 0.25, 0.5968], ["Au", "2e", 0.6624, 0.25, 0.8129], ["Zn", "2e", 0.3275, 0.25, 0.4862], ["Al", "2e", 0.2947, 0.25, 0.9022]], "relaxed_in": "r²SCAN", "before_relaxation": {"source": "a calculated one from the Alexandria database", "space_group": "P2_1/m", "cell": {"a": 6.5, "b": 3.586, "c": 6.885, "beta": 104.66}, "sites": [["Cu", "2e", 0.0048, 0.25, 0.1361], ["Cu", "2e", 0.9755, 0.25, 0.6098], ["Au", "2e", 0.6559, 0.25, 0.8082], ["Zn", "2e", 0.3245, 0.25, 0.4922], ["Al", "2e", 0.2984, 0.25, 0.9024]]}}, "values": {"formation_energy_eV_per_atom": -0.153, "energy_above_hull_meV_per_atom": 89, "cohesive_energy_eV_per_atom": 3.41, "band_gap_eV": 0.0, "states_at_fermi_level_per_eV_per_atom": 0.3, "unenhanced_sommerfeld_coefficient_mJ_per_K2_per_mol_of_atoms": 0.71, "density_g_per_cm3": 9.21, "volume_Å3_per_atom": 15.01, "magnetic_order": "none", "formation_energy_with_spin_orbit_eV_per_atom": -0.168, "band_gap_with_spin_orbit_eV": 0.0, "states_at_fermi_level_with_spin_orbit_per_eV_per_atom": 0.3, "dimensions_of_bonding": 3, "is_polar": false, "nearest_neighbours_Å": {"Cu–Cu": 2.36, "Cu–Al": 2.49, "Au–Al": 2.55, "Cu–Zn": 2.57}, "neighbours": {"Cu1": "5 Cu (2 at 2.49, 2 at 2.65 and 1 at 3.00 Å), 1 Zn at 2.60 Å, 3 Al (2 at 2.65 and 1 at 2.70 Å) and 3 Au (1 at 2.66 and 2 at 2.78 Å)", "Cu2": "5 Cu (2 at 2.36, 2 at 2.49 and 1 at 3.00 Å), 1 Al at 2.49 Å, 3 Zn (1 at 2.57 and 2 at 2.61 Å) and 1 Au at 2.66 Å", "Au": "3 Al (1 at 2.55 and 2 at 2.60 Å), 3 Zn (1 at 2.60 and 2 at 2.71 Å) and 4 Cu (2 at 2.66 and 2 at 2.78 Å)", "Zn": "4 Cu (1 at 2.57, 1 at 2.60 and 2 at 2.61 Å), 3 Au (1 at 2.60 and 2 at 2.71 Å), 1 Al at 2.76 Å and 2 Zn at 2.86 Å", "Al": "4 Cu (1 at 2.49, 2 at 2.65 and 1 at 2.70 Å), 3 Au (1 at 2.55 and 2 at 2.60 Å), 1 Zn at 2.76 Å and 2 Al at 3.21 Å"}, "shortest_distances_of_other_pairs_Å": {"Au–Au": 3.76}, "lowest_mixture_of_other_formulas": [{"formula": "Cu3Al", "space_group": "Pmmn", "share_of_atoms": 0.533, "formation_energy_eV_per_atom": -0.199, "structure_is_from": "the Materials Project"}, {"formula": "Au2Zn2Al", "space_group": "P2_1/m", "share_of_atoms": 0.333, "formation_energy_eV_per_atom": -0.313, "structure_is_from": "our own calculations"}, {"formula": "AuZn", "space_group": "P2_13", "share_of_atoms": 0.133, "formation_energy_eV_per_atom": -0.232, "structure_is_by_analogy": true}], "energy_above_that_mixture_meV_per_atom": 89}, "notes_on_the_results": {"notes": ["DFT reaches this structure both by itself and after a learned potential has taken the relaxation's first steps. No distortion of lower symmetry was looked for, except any that an order of spins or orbitals brings, so the crystal may be unstable against one.", "The AuZn in the mixture lies 10 meV per atom below a measured form, which is in space group Pm-3m (COD 1510322).", "No lower state came from starting with parallel spins."]}, "run_times": {"relaxation_and_ground_state": ["The learned potential PET-MAD, first guess at the structure, which DFT may not use (10 atoms): 9 s on 4 vCPUs (AMD EPYC).", "Our DFT code, r²SCAN single point, 3 runs (10 atoms): from 16 s (240 k-points, light settings) to 20 s (54 k-points, spin-polarised) on 4 vCPUs (Intel Xeon), summing to 55 s.", "Our DFT code, r²SCAN single point, 3 runs (10 atoms): from 8 s (240 k-points, spin-polarised, light settings) to 17 s (560 k-points) on 16 vCPUs, summing to 39 s.", "Our DFT code, r²SCAN relaxation, 4 runs (10 atoms): from 9 s (120 k-points, 6 steps) to 23 s (560 k-points, 5 steps) on 16 vCPUs, summing to 66 s.", "Our DFT code, r²SCAN single point with band energies (10 atoms, 288 k-points, bands at 426 k-points): 17 s on 16 vCPUs (Intel Xeon).", "Our DFT code, r²SCAN single point with density of states (10 atoms, 128 k-points, 1,024-point k-mesh for the density of states): 10 s on 16 vCPUs (Intel Xeon).", "Our DFT code, r²SCAN+SOC single point with density of states (10 atoms, 128 k-points, 1,024-point k-mesh for the density of states): 30 s on 16 vCPUs (AMD EPYC).", "Together these used 47 vCPU-minutes."]}}